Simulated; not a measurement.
{"material": "C2/c Cu₆Sn₅(100) on Fm-3m Pt(111)", "family": "joints between two conductors", "design": {"substrate": "Pt", "film": "Cu6Sn5", "fit": 1}, "method": "One abrupt interface between two stoichiometric slabs in vacuum, at 0 K, with the film strained to the substrate. Indices are on the axes of each space group's standard setting. Each crystal was relaxed beforehand in r²SCAN+rVV10 in VASP. The learned potential PET-MAD ranked its faces and endings, and with D3 chose the arrangement, and but for magnetic metals and some other magnets set the film's thinning and inner displacements and each slab's far face, which DFT holds as they are. r²SCAN+rVV10 in our DFT code (PAW, 480 eV, dipole correction) relaxed up to 6 Å on each side of the interface, and the same atoms of each slab alone, for up to three pairs of endings. The values are those of the pair with the highest work of separation less the cost of its two cuts, which is the potential's less what the bare slabs gain in DFT.", "check_against_measurements": {"summary": "The works were compared with published values for 30 pairs. The 6 pairs of solid elements, whose values rest on estimated surface energies, were 0.27 J/m² off (root mean square), but the 24 of a metal on a carbide, nitride or boride, mostly measured as liquid drops and then raised by 28% (the median by which the solid metals' calculated surface energies exceed their liquids' measured surface tensions), were 1.3 J/m² too high on average, and their differences hardly beat predicting none (1.15 against 1.26 J/m²). The work functions of 41 faces, nearly all of elements, were 0.31 eV off, and 0.11 eV too low on average. Works between other compounds, and the distance, are unchecked. About a fifth of the library was added after this comparison: most of its magnets, ordered alloys and semimetals, every crystal of over 24 atoms, and those with Pr, Nd or a noble gas.", "properties": {"work of separation": {"bar": "missed, with an error in a change of 1.18 J/m², against a bar of 0.45 and 1.44 for predicting no change", "least_change_taken_as_resolved": "1.45 J/m²"}, "contact potential": {"bar": "missed, with an error in a change of 0.41 eV, against a bar of 0.30 and 0.82 for predicting no change", "least_change_taken_as_resolved": "0.45 eV"}}}, "warnings": ["Nothing tests how far the two crystals would react in time, or whether this interface could be grown. Other faces, endings or oxygen contents can give very different values."], "substrate": {"formula": "Pt", "space_group": "Fm-3m", "lattice_lengths_A": [3.935, 3.935, 3.935], "face": "(111)", "cells_in_the_ending": 1, "outer_planes_before_relaxing": "Pt, Pt at 2.3 Å", "bare_work_function_eV": 5.84}, "film": {"formula": "Cu6Sn5", "space_group": "C2/c", "lattice_lengths_A": [10.944, 7.237, 9.824], "face": "(100)", "cells_in_the_ending": 1, "outer_planes_before_relaxing": "Cu₂Sn₂, Cu₂Sn₂ at 1.2 Å, Cu₄Sn₂ at 2.3 Å", "on_the_relaxed_bare_face": "each element's outermost atom lies at a depth of 0.0 Å for Sn and 0.3 Å for Cu", "note": "The lattice lengths are the unstrained crystal's, and the bare levels the strained film's.", "bare_work_function_eV": 4.63}, "fit": "1 cell of Cu₆Sn₅(100) on 11 of Pt(111), with [010] along [2-31], in 73.8 Å² and 132 atoms; the film is strained by +4.6% and −0.8% in the plane and −1.3% along its normal", "values": {"work_of_separation_J_per_m2": 3.24, "shortest_distance_across_A": 2.5, "contact_potential_eV": -1.22}, "standard_errors": {"work_of_separation_J_per_m2": 0.03, "contact_potential_eV": 0.04, "shortest_distance_across_A": 0.01}, "definitions": {"work_of_separation_J_per_m2": "The energy to part the interface into two relaxed slabs, with the film still strained.", "shortest_distance_across_A": "The shortest distance between an atom of the substrate and one of the film.", "contact_potential_eV": "The film's work function less the substrate's, on the bare faces that join.", "standard_errors": "Rough allowances for tied endings, a field in a slab, charge in r²SCAN's bands or a semimetal's gap on the k-mesh. They aren't statistical, and leave out the method's own error."}, "search": ["the learned potential PET-MAD, with D3's dispersion, relaxed 48 placings of 3 pairs of endings, and has a work of separation of 3.29 J/m² for this one", "Cu₆Sn₅ ends, before relaxing and in one cell of its face, in Cu₂Sn₂, Cu₂Sn₂ at 1.2 Å, Cu₄Sn₂ at 2.3 Å"], "other_endings": ["in the same DFT with Cu₆Sn₅ ending in Cu₂Sn₂, Cu₂Sn₂ at 1.1 Å, Cu₂Sn₂ at 2.2 Å, which ranks 0.02 J/m² behind: contact potential −1.29 eV and work of separation 3.22 J/m², with a bare work function of 4.55 eV for Cu₆Sn₅ and Cu–Pt nearest across (its joined cell's furthest atom, of Cu, moved 1.08 Å)", "in the same DFT with Cu₆Sn₅ ending in Cu₂Sn₂, Cu₄Sn₂ at 1.2 Å, Cu₂Sn₂ at 2.3 Å, which ranks 0.05 J/m² behind: contact potential −1.30 eV and work of separation 3.19 J/m², with a bare work function of 4.54 eV for Cu₆Sn₅ and Cu–Pt nearest across (its joined cell's furthest atom, of Sn, moved 0.49 Å)", "another pair of endings ties with the first, in this ranking or in the potential's alone, so its values could have come first"], "bonding": "shortest distance across 2.50 Å (Cu–Pt, the film's atom first); contacts within 1.17 times their covalent radii and 0.7 Å of both atoms' shortest: Cu–Pt 16.3 per nm² at 2.50–2.92 Å, Sn–Pt 14.9 per nm² at 2.57–2.87 Å", "structure": {"cell_A": [[-1.391, 7.23, 0.0], [-9.74, -2.41, 0.0], [0.0, 0.0, 43.2]], "symbols": "Pt Pt Pt Pt Pt Pt Pt Pt Pt Pt Pt Pt Pt Pt Pt Pt Pt Pt Pt Pt Pt Pt Pt Pt Pt Pt Pt Pt Pt Pt Pt Pt Pt Pt Pt Pt Pt Pt Pt Pt Pt Pt Pt Pt Pt Pt Pt Pt Pt Pt Pt Pt Pt Pt Pt Pt Pt Pt Pt Pt Pt Pt Pt Pt Pt Pt Sn Sn Cu Cu Sn Sn Cu Cu Cu Cu Cu Cu Sn Sn Cu Cu Sn Sn Cu Cu Sn Sn Sn Sn Cu Cu Sn Sn Cu Cu Cu Cu Cu Cu Sn Sn Cu Cu Sn Sn Cu Cu Sn Sn Sn Sn Cu Cu Sn Sn Cu Cu Cu Cu Cu Cu Sn Sn Cu Cu Sn Sn Cu Cu Sn Sn", "substrate_atoms": 66, "positions_from_the_learned_potential_A": [[-6.96, 0.81, 7.55], [-8.35, 1.61, 9.84], [-5.57, -0.0, 12.09], [-6.94, 0.78, 14.34], [-8.33, 1.56, 16.55], [-8.3, -0.01, 19.05], [-8.35, 3.22, 7.55], [-9.74, 4.02, 9.84], [-6.96, 2.41, 12.09], [-8.35, 3.22, 14.33], [-9.72, 4.05, 16.63], [-9.76, 2.36, 18.75], [-4.17, 0.81, 7.55], [-5.56, 1.61, 9.84], [-2.78, -0.0, 12.09], [-4.17, 0.79, 14.35], [-5.55, 1.57, 16.61], [-5.52, -0.07, 19.1], [-5.56, 3.22, 7.55], [-6.96, 4.02, 9.84], [-4.17, 2.41, 12.09], [-5.58, 3.21, 14.33], [-6.96, 4.05, 16.62], [-7.01, 2.43, 18.78], [-6.96, 5.63, 7.55], [-6.96, -0.8, 9.84], [-5.57, 4.82, 12.09], [-6.95, 5.63, 14.37], [-6.93, -0.81, 16.72], [-8.34, 4.8, 19.15], [-1.39, 0.81, 7.55], [-2.78, 1.61, 9.84], [-0.0, -0.0, 12.09], [-1.38, 0.8, 14.35], [-2.75, 1.58, 16.64], [-2.75, -0.02, 19.03], [-2.78, 3.22, 7.55], [-4.17, 4.02, 9.84], [-1.39, 2.41, 12.09], [-2.78, 3.2, 14.32], [-4.19, 4.0, 16.56], [-4.11, 2.36, 18.86], [-4.17, 5.63, 7.55], [-4.17, -0.8, 9.84], [-2.78, 4.82, 12.09], [-4.17, 5.62, 14.34], [-4.15, -0.8, 16.67], [-5.54, 4.75, 18.99], [-8.35, -1.6, 7.55], [-9.74, -0.8, 9.84], [-8.35, 4.82, 12.09], [-8.33, -1.6, 14.37], [-9.73, -0.79, 16.66], [-9.73, -2.34, 18.98], [-9.74, 0.81, 7.55], [-1.39, 4.02, 9.84], [-8.35, 0.0, 12.09], [-9.74, 0.8, 14.32], [-1.39, 3.98, 16.55], [-1.38, 2.38, 19.15], [-1.39, 5.63, 7.55], [-2.78, 6.43, 9.84], [-9.74, 2.41, 12.09], [-1.38, 5.63, 14.33], [-2.76, 6.43, 16.6], [-2.77, 4.77, 18.77], [-6.13, 4.32, 35.55], [-0.8, 3.66, 35.65], [-8.2, 2.56, 35.31], [-3.41, 4.17, 35.31], [-3.02, 6.77, 34.69], [-6.94, 0.27, 34.66], [-4.41, -0.42, 34.38], [-9.45, -1.01, 34.41], [-6.88, 2.96, 33.32], [-1.99, 4.43, 33.32], [-9.1, 1.28, 33.3], [-4.62, 4.87, 33.27], [-9.71, 3.91, 33.59], [-4.28, 2.2, 33.71], [-8.05, -0.85, 32.32], [-3.06, 0.11, 32.35], [-1.19, 2.04, 32.28], [-6.94, 5.53, 32.3], [-5.45, 3.35, 31.34], [-10.34, 2.28, 31.3], [-7.65, 1.66, 31.13], [-3.25, 5.19, 31.08], [-4.55, 1.04, 30.35], [-10.33, 4.81, 30.38], [-6.72, -0.65, 30.14], [-1.83, 0.49, 30.16], [-1.39, 3.18, 29.23], [-6.75, 4.32, 29.21], [-4.19, 3.55, 29.17], [-9.14, 2.68, 29.15], [-5.35, -0.34, 28.08], [-0.47, 0.86, 28.08], [-8.98, 5.1, 28.07], [-3.11, 1.44, 28.09], [-8.07, 0.48, 28.05], [-4.02, 6.07, 28.1], [-7.9, 2.99, 26.99], [-2.94, 3.86, 27.01], [-10.7, 3.37, 26.93], [-5.33, 2.23, 26.95], [-3.97, -0.03, 26.02], [-8.86, -1.18, 26.0], [-7.53, 5.51, 25.81], [-1.76, 1.74, 25.78], [-4.42, 4.9, 25.08], [-8.8, 1.35, 25.11], [-6.6, 3.17, 24.84], [-1.71, 4.32, 24.86], [-11.06, 4.6, 23.88], [-5.28, 0.86, 23.94], [-2.71, 0.19, 23.72], [-7.66, -0.79, 23.72], [-5.14, 3.56, 22.91], [-9.94, 2.23, 22.91], [-7.49, 1.59, 22.85], [-3.12, 5.3, 22.83], [-7.8, 4.33, 22.71], [-2.42, 2.68, 22.8], [-6.71, -0.7, 21.31], [-1.59, 0.59, 21.33], [-9.34, -0.04, 21.44], [-5.3, 6.17, 21.28], [-3.79, 3.86, 20.9], [-8.48, 2.68, 20.88], [-5.69, 1.92, 20.93], [-1.42, 5.55, 20.87]], "relaxed_positions_A": [[-6.96, 0.81, 7.55], [-8.35, 1.61, 9.84], [-5.57, 0.0, 12.09], [-6.93, 0.78, 14.33], [-8.33, 1.56, 16.53], [-8.29, -0.05, 18.98], [-8.35, 3.22, 7.55], [-9.74, 4.02, 9.84], [-6.96, 2.41, 12.09], [-8.34, 3.21, 14.32], [-9.71, 4.04, 16.58], [-9.74, 2.35, 18.73], [-4.17, 0.81, 7.55], [-5.56, 1.61, 9.84], [-2.78, 0.0, 12.09], [-4.16, 0.79, 14.34], [-5.53, 1.57, 16.57], [-5.53, -0.07, 19.05], [-5.56, 3.22, 7.55], [-6.96, 4.02, 9.84], [-4.17, 2.41, 12.09], [-5.57, 3.2, 14.31], [-6.95, 4.03, 16.58], [-7.0, 2.4, 18.74], [-6.96, 5.63, 7.55], [-6.96, -0.8, 9.84], [-5.57, 4.82, 12.09], [-6.94, 5.62, 14.34], [-6.92, -0.82, 16.67], [-8.32, 4.79, 19.07], [-1.39, 0.81, 7.55], [-2.78, 1.61, 9.84], [0.0, 0.0, 12.09], [-1.37, 0.8, 14.33], [-2.73, 1.58, 16.6], [-2.76, -0.03, 18.97], [-2.78, 3.22, 7.55], [-4.17, 4.02, 9.84], [-1.39, 2.41, 12.09], [-2.78, 3.2, 14.31], [-4.18, 3.99, 16.53], [-4.1, 2.35, 18.83], [-4.17, 5.63, 7.55], [-4.17, -0.8, 9.84], [-2.78, 4.82, 12.09], [-4.17, 5.62, 14.32], [-4.15, -0.81, 16.63], [-5.52, 4.74, 18.91], [-8.35, -1.6, 7.55], [-9.74, -0.8, 9.84], [-8.35, 4.82, 12.09], [-8.33, -1.6, 14.35], [-9.72, -0.81, 16.62], [-9.72, -2.36, 18.92], [-9.74, 0.81, 7.55], [-1.39, 4.02, 9.84], [-8.35, 0.0, 12.09], [-9.73, 0.79, 14.31], [-1.38, 3.97, 16.53], [-1.37, 2.36, 19.11], [-1.39, 5.63, 7.55], [-2.78, 6.43, 9.84], [-9.74, 2.41, 12.09], [-1.37, 5.62, 14.31], [-2.75, 6.43, 16.56], [-2.76, 4.77, 18.74], [-6.1, 4.35, 35.53], [-0.77, 3.7, 35.63], [-8.18, 2.6, 35.29], [-3.38, 4.21, 35.28], [-2.99, 6.81, 34.67], [-6.91, 0.31, 34.64], [-4.38, -0.39, 34.36], [-9.42, -0.97, 34.38], [-6.85, 3.0, 33.29], [-1.97, 4.47, 33.3], [-9.07, 1.31, 33.27], [-4.59, 4.91, 33.25], [-9.68, 3.94, 33.57], [-4.25, 2.24, 33.69], [-8.02, -0.82, 32.3], [-3.04, 0.15, 32.33], [-1.16, 2.08, 32.25], [-6.91, 5.56, 32.28], [-5.42, 3.39, 31.32], [-10.32, 2.32, 31.27], [-7.62, 1.7, 31.1], [-3.23, 5.23, 31.06], [-4.52, 1.07, 30.32], [-10.3, 4.85, 30.36], [-6.7, -0.62, 30.12], [-1.8, 0.53, 30.13], [-1.36, 3.21, 29.21], [-6.72, 4.36, 29.19], [-4.16, 3.58, 29.14], [-9.12, 2.72, 29.13], [-5.32, -0.31, 28.05], [-0.45, 0.9, 28.05], [-8.95, 5.14, 28.04], [-3.08, 1.48, 28.07], [-8.04, 0.52, 28.03], [-3.99, 6.1, 28.08], [-7.87, 3.03, 26.96], [-2.91, 3.9, 26.98], [-10.67, 3.41, 26.91], [-5.3, 2.26, 26.92], [-3.94, 0.01, 25.99], [-8.83, -1.14, 25.98], [-7.5, 5.55, 25.79], [-1.73, 1.77, 25.75], [-4.37, 4.95, 25.07], [-8.76, 1.39, 25.09], [-6.57, 3.23, 24.82], [-1.67, 4.34, 24.83], [-11.05, 4.61, 23.89], [-5.28, 0.93, 23.96], [-2.71, 0.22, 23.69], [-7.66, -0.74, 23.69], [-5.1, 3.61, 22.9], [-9.91, 2.28, 22.88], [-7.48, 1.63, 22.81], [-3.11, 5.34, 22.8], [-7.8, 4.39, 22.73], [-2.42, 2.7, 22.8], [-6.81, -0.74, 21.21], [-1.65, 0.6, 21.25], [-9.39, 0.02, 21.36], [-5.34, 6.16, 21.21], [-3.8, 3.88, 20.85], [-8.45, 2.77, 20.83], [-5.69, 1.92, 20.91], [-1.42, 5.58, 20.84]], "largest_force_eV_per_A": 0.018}, "run_times": ["structure search with the learned potential PET-MAD and D3 (132 atoms): 235 s on 16 vCPUs (AMD EPYC).", "r²SCAN+rVV10 relaxation of a slab in our DFT code, 7 runs (66 to 132 atoms): 79 to 522 s each on 16 vCPUs (AMD EPYC).", "r²SCAN+rVV10 single point of a slab in our DFT code, 7 runs (66 to 132 atoms): 117 to 665 s each on 16 vCPUs (AMD EPYC)."]}